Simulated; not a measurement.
{"formula": "Cs2CdO2", "space_group": "C2/m", "property": "effective masses", "method": {"name": "r²SCAN+rVV10 without spin–orbit coupling or phonons, as the bare bands' conductivity masses, averaged over each edge's carriers at 300 K", "program": "The DFT code and BoltzTraP2 26.3.1", "known_error": "We have no test on bands as narrow as its holes', whose masses depend strongly on the functional, and whose real carriers often hop as small polarons, while in our tests the electrons' masses of 12 semiconductors were 8% off HSE06's."}, "notes": ["A carrier's mass is the harmonic mean over directions.", "The distance to the next band is the least at one k-point, among the states within 0.1 eV of the edge.", "Coordinates of k are in the reciprocal axes of the conventional cell.", "The remaining notes are on the crystal's structure and ground state.", "The gap of an oxide of Zn, Cd, In or tetravalent Sn in r²SCAN+rVV10 is often half the real one."], "values": {"electron_mass_mₑ": 0.5, "electron_masses_by_direction_mₑ": {"at 21° from the normal to the ab plane": 0.29, "along [10−1]": 0.68, "along b": 0.9}, "electron_density_of_states_mass_mₑ": 0.55, "effective_density_of_conduction_states_at_300_K_per_cm3": 1e+19, "conduction_bottom_at": "Γ", "distance_to_the_next_conduction_band_eV": 1.53, "hole_mass_mₑ": 4.5, "hole_masses_by_direction_mₑ": {"at 13° from a": 2.6, "at 13° from the normal to the ab plane": 4.3, "along b": 20}, "hole_density_of_states_mass_mₑ": 7.6, "effective_density_of_valence_states_at_300_K_per_cm3": 5.3e+20, "valence_top_at": "near k = (0.66, 0.06, −0.23)", "distance_to_the_next_valence_band_eV": 0.0}, "structure": {"cell": {"a": 12.721, "b": 6.159, "c": 7.754, "beta": 120.31}, "sites": [["Cs", "4i", 0.0178, 0, 0.2565], ["Cs", "4i", 0.328, 0, 0.8966], ["Cd", "4i", 0.3582, 0, 0.3882], ["O", "4i", 0.1941, 0, 0.1364], ["O", "4i", 0.4881, 0, 0.6866]], "relaxed_in": "r²SCAN+rVV10", "starting_structure": "a calculated one from the Open Quantum Materials Database"}, "ground_state": {"method": "r²SCAN+rVV10", "program": "dft", "energy_above_hull_meV_per_atom": 37, "magnetic_order": "none"}, "notes_on_the_results": {"notes": ["The remaining notes are on the crystal's structure and ground state.", "The crystal lies 37 meV per atom above another structure of this formula, one built by analogy with a form of Rb₂CdO₂, in space group Pbcn."]}, "run_times": {"this_property": ["r²SCAN+rVV10 single point with band energies, 6 runs (10 atoms, 36 k-points): from 7 s (bands at 59 k-points) to 15 s (bands at 320 k-points) on 16 vCPUs (AMD EPYC), summing to 60 s.", "r²SCAN+rVV10 single point with band energies (10 atoms, 36 k-points, bands at 1 k-point): 7 s on 4 vCPUs (Intel Xeon).", "BoltzTraP2, band interpolation and Boltzmann transport (10 atoms, 6 bands, 676 irreducible k-points): 39 s on 4 vCPUs (Intel Xeon).", "Together these used 19 vCPU-minutes."]}}